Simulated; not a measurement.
{"formula": "Ca2ScTaN4", "space_group": "P2/m", "property": "electric field gradients and quadrupole couplings", "method": {"name": "r²SCAN", "program": "dft", "known_error": "In our tests on 74 crystals, 83 quadrupole couplings of various elements lay typically 10% from the measured ones, and within 25% four times in five, though small ones can be far off."}, "notes": ["The gradients are for atoms at rest. Vzz is the tensor's principal value of largest size. A coupling is the size of eQVzz/h, for the isotope's tabulated quadrupole moment Q (Stone, IAEA, INDC(NDS)-0833, 2021). A site's number counts its element's sites in the structure's order.", "Spin–orbit coupling is left out, which can move the gradients at and beside Ta. In our tests it moved some heavy elements' by next to nothing, and Bi's in Bi₂Se₃ by over half."], "caution": "The crystal's structure or ground state is in some doubt; see the notes after the results.", "values": {"sites": {"Ca1": {"Vzz_1e21_V_per_m2": -2.38, "asymmetry": 0.23, "isotope": "43Ca", "quadrupole_coupling_size_MHz": 2.34, "highest_NQR_line_MHz": 0.5}, "Ca2": {"Vzz_1e21_V_per_m2": -3.1, "asymmetry": 0.17, "isotope": "43Ca", "quadrupole_coupling_size_MHz": 3.05, "highest_NQR_line_MHz": 0.652}, "Sc": {"Vzz_1e21_V_per_m2": 1.63, "asymmetry": 0.07, "Vzz_axis": "at 75° to its shortest bond (to N)", "isotope": "45Sc", "quadrupole_coupling_size_MHz": 8.69, "highest_NQR_line_MHz": 1.86}, "Ta": {"Vzz_1e21_V_per_m2": -21.5, "asymmetry": 0.26, "isotope": "181Ta", "quadrupole_coupling_size_MHz": 1648, "highest_NQR_line_MHz": 351}, "N1": {"Vzz_1e21_V_per_m2": -0.39, "asymmetry": 0.79, "isotope": "14N", "quadrupole_coupling_size_MHz": 0.195, "highest_NQR_line_MHz": 0.185}, "N2": {"Vzz_1e21_V_per_m2": -1.24, "asymmetry": 0.49, "isotope": "14N", "quadrupole_coupling_size_MHz": 0.614, "highest_NQR_line_MHz": 0.536}}}, "structure": {"cell": {"a": 5.597, "b": 3.223, "c": 5.823, "beta": 108.54}, "sites": [["Ca", "1a", 0, 0, 0], ["Ca", "1e", 0.5, 0.5, 0], ["Sc", "1f", 0, 0.5, 0.5], ["Ta", "1g", 0.5, 0, 0.5], ["N", "2m", 0.2542, 0, 0.7099], ["N", "2n", 0.2752, 0.5, 0.2894]], "relaxed_in": "r²SCAN", "starting_structure": "a calculated one from the Alexandria database"}, "ground_state": {"method": "r²SCAN", "program": "dft", "energy_above_hull_meV_per_atom": 24, "magnetic_order": "none"}, "notes_on_the_results": {"notes": ["The remaining notes are on the crystal's structure and ground state.", "In r²SCAN, a gap as narrow as this crystal's is often half the real one, or less."]}, "run_times": {"this_property": ["r²SCAN single point with electric field gradients (8 atoms, 384 k-points): 14 s on 4 vCPUs (AMD EPYC)."]}}